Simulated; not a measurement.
{"film": "amorphous In–Ga–Zn oxide (In:Ga:Zn = 4:2:3)", "defect": "one added H", "method": "Plane-wave PAW DFT in VASP 6.6.1, with the potentials In_d, Ga_d_GW, Zn, O and H, at 450 eV, in a periodic amorphous cell of about 72 metal atoms, made self-consistent at the one k-point (¼, ¼, ¼). Each run begins with a rough one in PBEsol, which in a charged cell gives a BRMIX warning, as it starts from neutral atoms. Every run is a single point at a structure that r²SCAN relaxed in our DFT code, in a cell that a learned potential had quenched. A defect's structure is a minimum from a search about one site. It needn't be the lowest there, nor its charge the stable one. The cell has one defect for about 100 O, and a uniform background cancels any charge. Its O are matched to the perfect film's by the least movement, which also names any vacant site, and a distance from the defect is from the nearest of that site and its H. r²SCAN and LAK are meta-GGAs, and HSE06 is a screened hybrid. A quadrupole coupling, as NMR sees it, is C_Q = eQV_zz/h, where V_zz is the largest principal value in size of the electric field gradient at the nucleus, with the atoms at rest and no spin. η is that tensor's asymmetry, from 0 to 1, and near 1 the sign of C_Q means little. Q is 2.85783 for ²H, −25.58 for ¹⁷O, 772 for ¹¹⁵In, 107 for ⁷¹Ga and 122 for ⁶⁷Zn, in mb (Pyykkö, Mol. Phys. 116, 1328, 2018), the last good to 8%. The cores are frozen, so their polarisation is left out. The atoms described are any H, any hydroxyl's O, the nearest metal to any H on metal and, where electrons are trapped, the nearby metal or pair of metals whose spheres gain most s electrons in r²SCAN. Beside an H, those must also match the metals that hold the electrons in our DFT code. If that leaves no O or no metal, the most changed one is added, which is that within 4 Å whose 1s level the defect moves most, up or down. In, Ga and Zn count as bonded to O within 2.65, 2.35 and 2.5 Å, and to H within 2.45, 2.2 and 2.25, and H to O within 1.3.", "film's_making": "The film is modelled by 6 cubic, periodic and stoichiometric cells of 168 atoms, with no surface and no hydrogen of their own. A learned potential cooled each from a melt, at 10 K/ps from 1,900 to 700 K, at no pressure. 2 more of this film's cells were dropped for beginning to crystallise. r²SCAN relaxed the cells to zero pressure, though a cube keeps a shear stress of about 1 GPa, and aged them: it put a vacancy (neutral, and +2) or a proton at each O, or a hydride beside each metal atom, relaxed, undid that and relaxed again, and kept any form that was over 0.04 eV lower with no O–O or metal–metal bond. A wider search can still find lower ones. A sputtered or ALD film isn't made so, and its structure may differ.", "known_errors": "Against PySCF's r²SCAN with all electrons in 11 small molecules, the gradients at In, Ga and Zn were on average 10 to 12% too small with the usual potentials, and 2 to 4% with semicore ones, which free the next s and p shells. With either they were about 4% too small at O, and 3% too large at H. In four cells of amorphous InGaZnO₄, semicore potentials raised In's by 10%, Ga's by 9% and Zn's by 4%. No value here is corrected for that. In five defects' cells with the usual potentials, a cutoff of 600 eV or four k-points moved an element's in r²SCAN by under 1% on average. No larger cell was tried, and no second code has repeated a film.", "lab_check": "Against seven measured couplings of Zn, Ga and O in crystalline oxides and hydroxides, r²SCAN's median miss was 20%, which misses our bar of 15%, LAK's 20% and HSE06's 18%. r²SCAN's were 20 to 26% too small at three Ga, 43% at the one Zn, and up to 17% too large at three O. With semicore potentials, which we tried afterwards, its median miss was 18%. We found none at In or H, or in a film.", "series": "Quadrupole couplings: added H atoms in amorphous In–Ga–Zn oxide (In:Ga:Zn = 4:2:3)", "cell": {"name": "cell 6, site 86", "atoms_with_no_defect": "In32 Ga16 Zn24 O96", "side_Å": 13.03, "film's_density_g/cm³": 6.04}, "charge": "−1", "hydrogen_is": "H on metal", "atoms_within_4_Å_of_the_defect_or_described_below,_by_their_numbers_in_this_cell,_xyz_in_Å": "H 168: 0.00 0.00 0.00; Zn 64: 0.96 -1.09 -0.62; In 19: -0.60 1.51 -1.18; O 81: 0.75 2.47 0.33; O 160: -2.08 0.12 -1.70; Zn 60: 2.28 1.43 -0.26; O 101: 0.24 -0.22 2.69; O 121: 0.83 -2.61 0.59; Zn 62: -0.50 2.15 1.74; O 138: -2.05 1.99 0.43; O 113: 1.30 1.43 -2.18; O 111: 2.92 -0.50 -0.40; O 86: -2.49 -1.13 1.28; O 83: 0.88 -1.62 -2.48; Zn 53: -3.10 0.33 0.06; Ga 37: 0.73 -1.98 2.32; Zn 48: 1.30 0.03 -3.51; In 9: -1.78 -0.73 3.29; O 103: 3.08 1.14 2.05; O 124: -1.77 1.48 3.16", "about_this_form": ["This form came from a search for H on metal, which usually isn't the lowest at this charge: in r²SCAN a hydroxyl beside a metal–metal bond is often lower.", "The film doesn't go back once this defect is undone, so its changes include a lasting rearrangement."], "nuclei": [{"nucleus": "²H of atom 168", "is": "an H on metal", "neighbours_(and_how_many_O_each_metal_has)": "Zn at 1.58 Å (3 O), In at 2.01 Å (5 O); nearest O at 2.60 and 2.69 Å", "C_Q_MHz": {"r²SCAN": 0.068, "LAK": 0.071, "HSE06": 0.07}, "η": {"r²SCAN": 0.34, "LAK": 0.34, "HSE06": 0.34}}, {"nucleus": "¹⁷O of atom 81", "is": "the most changed O within 4 Å", "neighbours_(and_how_many_O_each_metal_has)": "Zn at 1.90 Å (4 O), Zn at 1.94 Å (5 O), In at 2.23 Å (5 O)", "from_the_defect_Å": 2.6, "in_the_perfect_film": "Zn at 1.92 Å (4 O), Zn at 1.97 Å (4 O), Zn at 1.99 Å (4 O), In at 2.16 Å (5 O)", "moved_from_there_Å": 1.69, "in_the_perfect_film_in_r²SCAN": {"C_Q_MHz": -1.84, "η": 0.96}, "C_Q_MHz": {"r²SCAN": 2.41, "LAK": -2.24, "HSE06": 2.45}, "η": {"r²SCAN": 0.99, "LAK": 0.99, "HSE06": 0.95}}, {"nucleus": "⁶⁷Zn of atom 64", "is": "the nearest metal to an H on metal", "neighbours": "O at 1.94, 1.94 and 2.06 Å; H at 1.58 Å; nearest metal Zn at 2.87 Å", "from_the_defect_Å": 1.58, "in_the_perfect_film": "O at 1.89, 1.97, 1.97 and 2.09 Å; nearest metal Zn at 2.75 Å", "moved_from_there_Å": 0.16, "in_the_perfect_film_in_r²SCAN": {"C_Q_MHz": 19.6, "η": 0.54}, "C_Q_MHz": {"r²SCAN": -15.4, "LAK": -15.7, "HSE06": -16.4}, "η": {"r²SCAN": 0.96, "LAK": 0.97, "HSE06": 0.93}}], "other_atoms_within_4_Å": {"columns": "the atom (and its neighbours), its distance from the defect in Å, C_Q in MHz in the perfect film in r²SCAN, the same here in r²SCAN, LAK and HSE06, and η here in r²SCAN", "rows": ["In 19 (5 O and 1 H, was 5 O) 2.01 168 -125 -123 -135 0.27", "O 160 (InGaZn) 2.69 4.42 4.47 4.10 4.68 0.96", "Zn 60 (5 O, was 4 O) 2.70 -21.0 19.6 20.1 20.0 0.89", "O 101 (In2Ga, was In2GaZn) 2.71 3.33 3.89 -3.63 4.13 0.97", "O 121 (Ga2Zn) 2.80 4.81 5.29 4.85 5.52 0.38", "Zn 62 (4 O) 2.81 51.8 33.4 34.1 34.1 0.89", "O 138 (InZn4, was InZn3) 2.89 -1.16 1.00 0.97 1.00 0.89", "O 113 (InZn3) 2.91 -1.74 1.56 1.46 1.63 0.58", "O 111 (InZn3) 2.98 1.65 -2.23 -2.12 -2.32 0.82", "O 86 (InGaZn) 3.02 5.49 5.25 4.89 5.41 0.85", "O 83 (InZn3) 3.09 2.53 2.89 2.74 2.99 0.57", "Zn 53 (5 O) 3.12 -16.7 14.1 -14.3 -14.6 0.99", "Ga 37 (4 O, was 5 O) 3.14 16.9 20.9 20.8 21.5 0.12", "Zn 48 (4 O) 3.75 14.0 15.2 15.5 15.5 0.75", "In 9 (6 O) 3.81 114 117 115 123 0.39", "O 103 (In3Zn, was In3) 3.87 4.56 4.01 3.66 4.28 0.47", "O 124 (In2Zn2) 3.92 -2.49 -2.32 -2.17 -2.51 0.21"]}, "run_times": ["r²SCAN ground state, with core levels and field gradients, in VASP, 2 runs (168 to 169 atoms): 496 to 679 s each on 16 vCPUs (AMD EPYC, Intel Xeon).", "LAK ground state, with core levels and field gradients, in VASP (169 atoms): 753 s on 16 vCPUs (AMD EPYC).", "HSE06 ground state, with core levels and field gradients, in VASP (169 atoms): 2,444 s on 16 vCPUs (AMD EPYC)."]}